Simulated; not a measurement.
{"formula": "Fe2CoRhP2", "space_group": "Pmc2_1", "property": "orbital make-up of the electronic states", "method": {"name": "r²SCAN, with Löwdin's projections of the states", "program": "our DFT code", "known_error": "In our tests on 61 crystals, our DFT code and VASP agreed within 0.05 eV on a centre and 1 point on a share nine times in ten, but another choice of orbitals often changes a share by 10 to 60% of itself, and typically moves a centre by 0.1 eV, or by 0.3 for an early metal's d and 0.7 for a metal's p."}, "notes": ["Our DFT code projects the states on free atoms' orbitals, made orthogonal by Löwdin's method, and our own script averages over energy, so counts and shares are approximate.", "A shell's centre is the mean energy of the middle 80% of its filled states, over all its element's atoms, and its marks are the means around their 10% and 90% points. Its count includes its share of the bonds, so a formally empty shell has one too.", "Energies are from the Fermi level, and states are counted down to −12 eV, or −17 for P 3p. A shell may have gaps between its marks, so its centre is a mean and needn't be a level. Weight in a distant band can pull a mark far out, and the centre too.", "Densities of states are of both spins, and are converged to about 5%, except beside narrow peaks and in dips. Those at the Fermi level are averaged over about 0.1 eV, so beside a steep edge they take in its tail.", "The rest of the states lies in shells that aren't named, such as most elements' outer s, or in no orbital, as between the atoms. Most metals' empty p shells aren't projected on, so their neighbours' counts and shares take in part of that weight.", "The remaining notes are on the crystal's structure and ground state.", "r²SCAN puts the magnetic metals Cr, Fe and Co too low in energy beside many of their compounds, so one that has been made can seem unstable, most of all where that element is among its competing phases.", "r²SCAN can give a metal moments that are too large, or that the real one lacks, and can choose the wrong order."], "structure": {"cell": {"a": 3.558, "b": 6.527, "c": 5.878}, "sites": [["Fe", "2a", 0, 0.0787, 0], ["Fe", "2b", 0.5, 0.1791, 0.3302], ["Co", "2a", 0, 0.3189, 0.6103], ["Rh", "2b", 0.5, 0.4066, 0.9421], ["P", "2a", 0, 0.3655, 0.236], ["P", "2b", 0.5, 0.1279, 0.6982]], "relaxed_in": "r²SCAN", "starting_structure": "a calculated one from the Open Quantum Materials Database"}, "values": {"filled_shells": {"Fe 3d": {"electrons_per_atom": 6.9, "centre_eV": -2.5, "lower_mark_eV": -5.2, "upper_mark_eV": -0.6}, "Co 3d": {"electrons_per_atom": 8.0, "centre_eV": -2.21, "lower_mark_eV": -4.9, "upper_mark_eV": -0.8}, "Rh 4d": {"electrons_per_atom": 8.2, "centre_eV": -3.2, "lower_mark_eV": -6.1, "upper_mark_eV": -1.0}, "P 3p": {"electrons_per_atom": 3.7, "centre_eV": -5.78, "lower_mark_eV": -7.7, "upper_mark_eV": -2.7}}, "states_at_the_fermi_level_per_eV_per_atom": 0.48, "mean_states_per_eV_per_atom_in_ranges_from_the_fermi_level": {"−1.5 to 0 eV": 1.01, "−0.3 to 0 eV": 0.7, "0 to 0.3 eV": 0.35, "0 to 1.5 eV": 0.59}, "shares_at_the_fermi_level_percent": {"Fe 3d": 50, "Co 3d": 18, "Rh 4d": 17, "P 3p": 8, "the rest": 7}, "states_at_the_fermi_level_per_eV_per_atom_of_its_element": {"Fe 3d": 0.73, "Co 3d": 0.51, "Rh 4d": 0.49, "P 3p": 0.12}}, "ground_state": {"method": "r²SCAN", "program": "our DFT code", "energy_above_hull_meV_per_atom": 44, "magnetic_order": "ferromagnetic"}, "notes_on_the_results": {"notes": ["Within 1.5 eV of the Fermi level the density of states, per eV and atom and averaged over about 0.1 eV, is highest (1.46) at −0.85 eV. Within 1.5 eV of the Fermi level it is lowest (0.32) at +0.30 eV."]}, "run_times": {"this_property": ["Our DFT code, r²SCAN single point with density of states (12 atoms, 360 k-points, 1,980-point k-mesh for the density of states, spin-polarised): 1.9 min on 16 vCPUs (AMD EPYC)."]}}